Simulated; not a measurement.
{"formula": "RbEr(SO4)2", "space_group": "P-3", "property": "refractive index and optical absorption", "method": {"name": "r²SCAN by independent particles, moved to HSE06's gap, without excitons, local fields, phonons or spin–orbit coupling", "program": "our DFT code", "known_error": "We have no test with 4f electrons held in the core, and in our tests on 54 other crystals with direct gaps over 1.2 eV, it missed the refractive index measured below the gap by 3% on average."}, "notes": ["The 4f electrons of Er are held in the core, so every transition from or to them is missing, and the real crystal can absorb light below these onsets.", "The onsets share the error of HSE06's gap. In our tests on 19 crystals other than halides to which it gave over 6 eV, HSE06 missed the measured gap, mostly an edge of absorption, by 0.65 eV on average, and was usually too narrow.", "The remaining notes are on the crystal's structure and ground state.", "Er is calculated as trivalent, with its 4f electrons held in the core, so their moment and levels are left out. Its PAW file is pslibrary's, regenerated with an added f projector that was set by agreement with VASP.", "The gap in r²SCAN is usually too narrow, but the 4f levels that are left out, above all Pr's and Tb's, can really lie inside a wide gap, and make the real one narrower still."], "caution": "The crystal's structure or ground state is in some doubt; see the notes after the results.", "values": {"refractive_index_at_long_wavelengths": 1.55, "electronic_permittivity": 2.41, "refractive_index_at_589_nm": 1.56, "refractive_index_at_589_nm_by_polarisation": {"across c": 1.56, "along c": 1.57}, "birefringence_at_long_wavelengths": 0.017, "birefringence_at_589_nm": 0.017, "abbe_number": 75, "onset_of_direct_absorption_at_1_per_μm_eV": 8.06, "onset_above_band_gap_eV": 0.39, "onset_of_direct_absorption_at_10_per_μm_eV": 8.14, "direct_absorption_at_589_nm_per_μm": 0, "efficiency_of_an_ideal_solar_cell_0.5_μm_thick_by_direct_absorption_percent": 0.0}, "structure": {"cell": {"a": 5.219, "c": 8.282}, "sites": [["Rb", "1a", 0, 0, 0], ["Er", "1b", 0, 0, 0.5], ["S", "2d", "1/3", "2/3", 0.2731], ["O", "2d", "1/3", "2/3", 0.0984], ["O", "6g", 0.1047, 0.374, 0.3369]], "relaxed_in": "r²SCAN", "starting_structure": "a calculated one from the Alexandria database"}, "ground_state": {"method": "r²SCAN", "program": "our DFT code", "energy_above_hull_meV_per_atom": 16, "magnetic_order_without_4f_moments": "none"}, "notes_on_the_results": {"notes": ["Every transition is moved up by 1.13 eV, which makes the least direct gap 7.68 eV, as in HSE06. That is also its band gap, to within 0.02 eV.", "The transition across r²SCAN's least direct gap, at Γ, is weak: its Kane energy 2|p|²/m is 0.12 eV, as a mean over polarisations (0.18 across c and 0.00 along c). That is summed over the 2 transitions within about 0.03 eV of the lowest. The first transition at that point whose mean Kane energy is 1 eV or more lies 0.43 eV higher.", "Direct absorption that is under 1 per μm, but can still matter in a thick piece, begins at the least direct gap of 7.68 eV.", "The polarisations' onsets lie close together: their spread, from where one reaches 1 per μm to where all do, is 0.03 eV.", "Up to 15 eV, the mean ε₂, smoothed by 0.1 eV, has peaks of 1.7 at 8.9 eV, 3.3 at 11.0 eV, 3.0 at 12.1 eV and 2.1 at 14.3 eV.", "The remaining notes are on the crystal's structure and ground state.", "The crystal lies 16 meV per atom above another structure of this formula, one built by analogy with a form of RbLuS₂O₈, in space group P2/c."]}, "run_times": {"this_property": ["Our DFT code, HSE06 single point with band energies (12 atoms, 24 k-points, bands at 1 k-point): 23 s on 16 vCPUs (Intel Xeon).", "Our DFT code, r²SCAN single point with independent-particle optics (12 atoms, 81 k-points, 92 bands, k·p interpolation between the k-points): 49 s on 4 vCPUs (Intel Xeon).", "Our DFT code, r²SCAN single point with independent-particle optics (12 atoms, 81 k-points, 1 k-point for the optics, 35 empty bands): 15 s on 4 vCPUs (Intel Xeon).", "Together these used 10 vCPU-minutes."]}}